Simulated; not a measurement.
{"material": "Fm-3m ScSb(100) on P6₃/mmc NiAs(10-10)", "family": "joints between two conductors", "design": {"substrate": "NiAs", "film": "ScSb", "fit": 1}, "method": "One abrupt interface between two stoichiometric slabs in vacuum, at 0 K, with the film strained to the substrate. Indices are on the axes of each space group's standard setting. Each crystal was relaxed beforehand in r²SCAN+rVV10 in VASP. The learned potential PET-MAD ranked its faces and endings, and with D3 chose the arrangement, and but for magnetic metals and some other magnets set the film's thinning and inner displacements and each slab's far face, which DFT holds as they are. r²SCAN+rVV10 in our DFT code (PAW, 480 eV, dipole correction) relaxed up to 6 Å on each side of the interface, and the same atoms of each slab alone, for up to three pairs of endings. The values are those of the pair with the highest work of separation less the cost of its two cuts, which is the potential's less what the bare slabs gain in DFT.", "check_against_measurements": {"summary": "The works were compared with published values for 30 pairs. The 6 pairs of solid elements, whose values rest on estimated surface energies, were 0.27 J/m² off (root mean square), but the 24 of a metal on a carbide, nitride or boride, mostly measured as liquid drops and then raised by 28% (the median by which the solid metals' calculated surface energies exceed their liquids' measured surface tensions), were 1.3 J/m² too high on average, and their differences hardly beat predicting none (1.15 against 1.26 J/m²). The work functions of 41 faces, nearly all of elements, were 0.31 eV off, and 0.11 eV too low on average. Works between other compounds, and the distance, are unchecked. About a fifth of the library was added after this comparison: most of its magnets, ordered alloys and semimetals, every crystal of over 24 atoms, and those with Pr, Nd or a noble gas.", "properties": {"work of separation": {"bar": "missed, with an error in a change of 1.18 J/m², against a bar of 0.45 and 1.44 for predicting no change", "least_change_taken_as_resolved": "1.45 J/m²"}, "contact potential": {"bar": "missed, with an error in a change of 0.41 eV, against a bar of 0.30 and 0.82 for predicting no change", "least_change_taken_as_resolved": "0.45 eV"}}}, "warnings": ["Nothing tests how far the two crystals would react in time, or whether this interface could be grown. Other faces, endings or oxygen contents can give very different values."], "substrate": {"formula": "NiAs", "space_group": "P6_3/mmc", "lattice_lengths_A": [3.593, 3.593, 4.999], "face": "(10-10)", "cells_in_the_ending": 1, "outer_planes_before_relaxing": "As, Ni₂ at 1.0 Å, As at 2.1 Å", "on_the_relaxed_bare_face": "each element's outermost atom lies at a depth of 0.0 Å for As and 1.1 Å for Ni", "bare_work_function_eV": 5.09}, "film": {"formula": "ScSb", "space_group": "Fm-3m", "lattice_lengths_A": [5.872, 5.872, 5.872], "face": "(100)", "cells_in_the_ending": 1, "outer_planes_before_relaxing": "ScSb, ScSb at 2.9 Å", "on_the_relaxed_bare_face": "each element's outermost atom lies at a depth of 0.0 Å for Sb and 0.3 Å for Sc", "note": "The lattice lengths are the unstrained crystal's, and the bare levels the strained film's.", "bare_work_function_eV": 4.27}, "fit": "6 cells of ScSb(100) on 6 of NiAs(10-10), with [001] along [1-21-3], in 107.8 Å² and 144 atoms; the film is strained by +5.0% and −0.7% in the plane and −0.5% along its normal", "values": {"work_of_separation_J_per_m2": 0.96, "shortest_distance_across_A": 2.63, "contact_potential_eV": -0.82}, "standard_errors": {}, "definitions": {"work_of_separation_J_per_m2": "The energy to part the interface into two relaxed slabs, with the film still strained.", "shortest_distance_across_A": "The shortest distance between an atom of the substrate and one of the film.", "contact_potential_eV": "The film's work function less the substrate's, on the bare faces that join."}, "search": ["the learned potential PET-MAD, with D3's dispersion, relaxed 32 placings, and has a work of separation of 1.23 J/m² for this one", "NiAs ends, before relaxing and in one cell of its face, in As, Ni₂ at 1.0 Å, As at 2.1 Å", "ScSb ends, before relaxing and in one cell of its face, in ScSb, ScSb at 2.9 Å"], "other_endings": [], "bonding": "shortest distance across 2.63 Å (Sc–As, the film's atom first); contacts within 1.17 times their covalent radii and 0.7 Å of both atoms' shortest: Sc–As 7.4 per nm² at 2.63–3.14 Å, Sb–As 2.8 per nm² at 2.64–2.83 Å, Sc–Ni 1.9 per nm² at 2.95–3.23 Å, Sb–Ni 1.9 per nm² at 2.96–2.97 Å", "structure": {"cell_A": [[3.593, 4.999, 0.0], [-14.374, 9.998, 0.0], [0.0, 0.0, 35.84]], "symbols": "As Ni Ni As As Ni Ni As As Ni Ni As As Ni Ni As As Ni Ni As As Ni Ni As As Ni Ni As As Ni Ni As As Ni Ni As As Ni Ni As As Ni Ni As As Ni Ni As As Ni Ni As As Ni Ni As As Ni Ni As As Ni Ni As As Ni Ni As As Ni Ni As As Ni Ni As As Ni Ni As As Ni Ni As As Ni Ni As As Ni Ni As As Ni Ni As Sc Sb Sc Sb Sc Sb Sc Sb Sc Sb Sc Sb Sc Sb Sc Sb Sc Sb Sc Sb Sc Sb Sc Sb Sc Sb Sc Sb Sc Sb Sc Sb Sc Sb Sc Sb Sc Sb Sc Sb Sc Sb Sc Sb Sc Sb Sc Sb", "substrate_atoms": 96, "positions_from_the_learned_potential_A": [[-10.78, 11.24, 6.82], [-8.99, 10.03, 7.87], [-8.98, 12.46, 7.87], [-10.78, 8.75, 8.67], [-8.98, 11.25, 9.86], [-7.19, 9.99, 10.83], [-10.78, 7.51, 10.83], [-8.98, 13.75, 11.86], [-10.78, 11.25, 12.9], [-8.98, 10.0, 13.89], [-8.99, 12.5, 13.94], [-10.77, 8.76, 14.89], [-8.94, 11.24, 16.02], [-10.77, 9.95, 16.93], [-10.75, 12.46, 16.9], [-8.96, 13.68, 17.87], [-7.19, 6.25, 6.82], [-5.39, 5.04, 7.87], [-5.39, 7.46, 7.87], [-3.6, 8.75, 8.67], [-5.39, 6.25, 9.86], [-3.59, 4.99, 10.83], [-3.59, 7.51, 10.83], [-5.39, 8.75, 11.86], [-7.19, 6.25, 12.9], [-5.38, 4.99, 13.9], [-5.39, 7.49, 13.95], [-3.59, 8.78, 14.92], [-5.37, 6.16, 16.01], [-7.11, 5.0, 17.05], [-7.11, 7.51, 16.85], [-5.37, 8.92, 17.92], [-7.19, 11.24, 6.82], [-5.39, 10.03, 7.87], [-8.98, 7.46, 7.87], [-7.19, 8.75, 8.67], [-5.39, 11.25, 9.86], [-3.59, 9.99, 10.83], [-7.19, 7.51, 10.83], [-8.98, 8.75, 11.86], [-7.19, 11.25, 12.9], [-5.37, 10.0, 13.9], [-8.97, 7.5, 13.92], [-7.18, 8.78, 14.88], [-8.9, 6.24, 16.01], [-7.16, 10.0, 16.92], [-10.71, 7.49, 16.88], [-8.93, 8.73, 17.9], [-3.59, 6.25, 6.82], [-1.8, 5.04, 7.87], [-1.8, 7.46, 7.87], [-3.6, 3.75, 8.67], [-1.8, 6.25, 9.86], [-0.0, 4.99, 10.83], [-3.59, 2.51, 10.83], [-1.8, 8.75, 11.86], [-3.59, 6.25, 12.9], [-1.82, 4.99, 13.91], [-1.81, 7.48, 13.93], [-3.6, 3.74, 14.89], [-1.86, 6.16, 16.01], [-3.58, 4.93, 16.99], [-3.67, 7.46, 16.87], [-1.85, 8.63, 18.01], [-0.0, 1.25, 6.82], [-12.58, 10.03, 7.87], [-12.58, 12.46, 7.87], [-10.78, 13.75, 8.67], [-12.58, 11.25, 9.86], [-10.78, 9.99, 10.83], [-10.78, 12.5, 10.83], [1.8, 3.75, 11.86], [0.0, 1.25, 12.9], [-12.58, 10.0, 13.91], [1.79, 2.5, 13.94], [-10.79, 13.77, 14.93], [-12.58, 11.19, 16.05], [3.54, 4.94, 17.04], [-0.03, 2.46, 16.81], [1.75, 3.61, 17.85], [-0.0, 6.25, 6.82], [1.79, 5.04, 7.87], [-1.8, 2.46, 7.87], [-0.0, 3.75, 8.67], [1.8, 6.25, 9.86], [-10.78, 14.99, 10.83], [0.0, 2.51, 10.83], [-1.8, 3.75, 11.86], [0.0, 6.25, 12.9], [1.79, 5.0, 13.91], [-1.79, 2.49, 13.92], [-0.01, 3.79, 14.9], [1.74, 6.19, 16.04], [-0.05, 4.95, 17.03], [-0.09, 7.45, 16.82], [-1.84, 3.59, 17.9], [-9.96, 11.5, 28.74], [-11.75, 9.0, 29.02], [-11.75, 9.0, 26.02], [-9.96, 11.5, 25.93], [-9.95, 11.48, 22.97], [-11.77, 8.99, 23.15], [-11.7, 9.0, 20.33], [-9.96, 11.44, 19.97], [-0.37, 4.84, 28.74], [-2.17, 2.34, 29.02], [-2.17, 2.34, 26.02], [-0.37, 4.83, 25.93], [-0.33, 4.92, 22.99], [-2.13, 2.4, 23.12], [-2.01, 2.41, 20.29], [-0.16, 4.98, 19.98], [0.22, 0.67, 28.74], [2.02, 3.17, 29.02], [2.02, 3.17, 26.02], [0.22, 0.67, 25.93], [0.22, 0.65, 22.95], [2.01, 3.16, 23.17], [2.06, 3.06, 20.38], [0.25, 0.65, 19.9], [-5.17, 8.17, 28.74], [-6.96, 5.67, 29.02], [-6.96, 5.67, 26.02], [-5.17, 8.17, 25.93], [-5.13, 8.27, 23.1], [-6.95, 5.7, 22.99], [-7.12, 5.37, 19.99], [-5.19, 7.76, 20.24], [-4.57, 4.01, 28.74], [-2.77, 6.5, 29.02], [-2.77, 6.5, 26.02], [-4.57, 4.0, 25.93], [-4.69, 3.88, 23.11], [-2.83, 6.44, 22.98], [-2.4, 6.75, 20.0], [-4.28, 4.35, 20.32], [-9.36, 7.34, 28.74], [-7.56, 9.84, 29.02], [-7.56, 9.84, 26.02], [-9.36, 7.33, 25.93], [-9.3, 7.39, 23.05], [-7.54, 9.87, 23.03], [-7.59, 9.68, 20.08], [-9.42, 7.13, 20.13]], "relaxed_positions_A": [[-10.78, 11.24, 6.82], [-8.99, 10.03, 7.87], [-8.98, 12.46, 7.87], [-10.78, 8.75, 8.67], [-8.98, 11.25, 9.86], [-7.19, 9.99, 10.83], [-10.78, 7.51, 10.83], [-8.98, 13.75, 11.86], [-10.78, 11.25, 12.9], [-8.99, 10.0, 13.88], [-9.0, 12.5, 13.96], [-10.77, 8.76, 14.89], [-8.92, 11.23, 16.03], [-10.76, 9.95, 16.95], [-10.71, 12.48, 16.9], [-8.91, 13.65, 17.86], [-7.19, 6.25, 6.82], [-5.39, 5.04, 7.87], [-5.39, 7.46, 7.87], [-3.6, 8.75, 8.67], [-5.39, 6.25, 9.86], [-3.59, 4.99, 10.83], [-3.59, 7.51, 10.83], [-5.39, 8.75, 11.86], [-7.19, 6.25, 12.9], [-5.38, 4.99, 13.89], [-5.38, 7.49, 13.95], [-3.59, 8.77, 14.94], [-5.36, 6.15, 16.02], [-7.07, 4.99, 17.08], [-7.08, 7.5, 16.86], [-5.35, 8.98, 17.98], [-7.19, 11.24, 6.82], [-5.39, 10.03, 7.87], [-8.98, 7.46, 7.87], [-7.19, 8.75, 8.67], [-5.39, 11.25, 9.86], [-3.59, 9.99, 10.83], [-7.19, 7.51, 10.83], [-8.98, 8.75, 11.86], [-7.19, 11.25, 12.9], [-5.38, 9.99, 13.89], [-8.96, 7.5, 13.95], [-7.18, 8.78, 14.9], [-8.87, 6.21, 16.03], [-7.16, 9.98, 16.93], [-10.66, 7.49, 16.85], [-8.89, 8.73, 17.92], [-3.59, 6.25, 6.82], [-1.8, 5.04, 7.87], [-1.8, 7.46, 7.87], [-3.6, 3.75, 8.67], [-1.8, 6.25, 9.86], [-0.0, 4.99, 10.83], [-3.59, 2.51, 10.83], [-1.8, 8.75, 11.86], [-3.59, 6.25, 12.9], [-1.83, 4.99, 13.92], [-1.8, 7.49, 13.94], [-3.6, 3.74, 14.9], [-1.87, 6.17, 16.04], [-3.59, 4.92, 17.0], [-3.71, 7.48, 16.88], [-1.87, 8.57, 18.05], [-0.0, 1.25, 6.82], [-12.58, 10.03, 7.87], [-12.58, 12.46, 7.87], [-10.78, 13.75, 8.67], [-12.58, 11.25, 9.86], [-10.78, 9.99, 10.83], [-10.78, 12.5, 10.83], [1.8, 3.75, 11.86], [0.0, 1.25, 12.9], [-12.58, 10.0, 13.93], [1.79, 2.5, 13.96], [-10.79, 13.79, 14.95], [-12.57, 11.19, 16.08], [3.54, 4.94, 17.12], [-0.03, 2.46, 16.78], [1.76, 3.55, 17.85], [-0.0, 6.25, 6.82], [1.79, 5.04, 7.87], [-1.8, 2.46, 7.87], [-0.0, 3.75, 8.67], [1.8, 6.25, 9.86], [-10.78, 14.99, 10.83], [0.0, 2.51, 10.83], [-1.8, 3.75, 11.86], [0.0, 6.25, 12.9], [1.79, 5.0, 13.93], [-1.79, 2.49, 13.92], [-0.02, 3.81, 14.9], [1.74, 6.18, 16.07], [-0.05, 4.92, 17.07], [-0.1, 7.45, 16.83], [-1.85, 3.55, 17.9], [-9.9, 11.47, 28.8], [-11.69, 8.97, 29.08], [-11.69, 8.97, 26.07], [-9.9, 11.47, 25.99], [-9.88, 11.44, 23.07], [-11.69, 8.94, 23.19], [-11.63, 8.92, 20.34], [-9.87, 11.38, 20.08], [-0.32, 4.81, 28.8], [-2.11, 2.31, 29.08], [-2.11, 2.31, 26.07], [-0.32, 4.8, 25.99], [-0.3, 4.81, 23.06], [-2.08, 2.3, 23.16], [-1.92, 2.35, 20.31], [-0.08, 4.93, 20.04], [0.28, 0.64, 28.8], [2.08, 3.14, 29.08], [2.08, 3.14, 26.07], [0.28, 0.64, 25.99], [0.29, 0.6, 23.05], [2.08, 3.11, 23.21], [2.18, 3.05, 20.4], [0.35, 0.6, 19.97], [-5.11, 8.14, 28.8], [-6.9, 5.64, 29.08], [-6.9, 5.64, 26.07], [-5.11, 8.13, 25.99], [-5.07, 8.2, 23.15], [-6.89, 5.64, 23.06], [-6.98, 5.34, 20.01], [-5.12, 7.73, 20.29], [-4.51, 3.97, 28.8], [-2.71, 6.47, 29.08], [-2.71, 6.47, 26.07], [-4.51, 3.97, 25.99], [-4.55, 3.92, 23.15], [-2.7, 6.47, 23.06], [-2.4, 6.65, 20.02], [-4.17, 4.22, 20.34], [-9.3, 7.31, 28.8], [-7.5, 9.8, 29.08], [-7.5, 9.8, 26.07], [-9.3, 7.3, 25.99], [-9.27, 7.31, 23.1], [-7.5, 9.79, 23.09], [-7.49, 9.63, 20.13], [-9.33, 7.07, 20.17]], "largest_force_eV_per_A": 0.074}, "run_times": ["structure search with the learned potential PET-MAD and D3 (144 atoms): 349 s on 16 vCPUs (AMD EPYC).", "r²SCAN+rVV10 relaxation of a slab in our DFT code, 3 runs (48 to 144 atoms): 56 to 914 s each on 16 vCPUs (AMD EPYC, Intel Xeon).", "r²SCAN+rVV10 single point of a slab in our DFT code, 3 runs (48 to 144 atoms): 44 to 424 s each on 16 vCPUs (AMD EPYC, Intel Xeon)."]}